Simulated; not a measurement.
{"formula": "CsTa3O6(SeO3)2", "space_group": "P-3m1", "property": "point defect", "of": {"defect": "interstitial H"}, "method": {"name": "r²SCAN supercell at one k-point, searched from several starting structures in PBEsol, corrected for its size, and set against HSE06's band edges", "program": "VASP 6.6.1, with our DFT code for the band edges and the permittivity, and pydefect 0.10.1 for the correction", "known_error": "Hydrogen's levels were 0.07 eV from measured ones on average in eight semiconductors, though in wide gaps it came out deep where a shallow state is also seen; formation energies were 0.5 eV off for Schottky and Frenkel pairs, nearly all in halides, and a like calculation of neutral oxygen vacancies was 0.8 eV off."}, "notes": ["Charges from +1 to −1 were calculated, in a supercell of 54 atoms whose images lie 9.6 Å apart. There, at one mean-value k-point, away from Γ, VASP relaxed twelve defect structures with PBEsol, and then, with r²SCAN, the best at each charge that the defect held. A relaxation stops, often at its first step in the second functional, once it is predicted to gain under 4 meV more in the first or 8 meV in the second, and that gain is counted. One that runs out of steps may have up to 50 meV left. The size correction (after Kumagai and Oba) uses a static permittivity of 8 to 61 by axis.", "Only its likeliest places were calculated, so a lower one may have been missed. Only the nearest neighbours are listed, so longer bonds may be left out. In such a compound of Ta, HSE06's gap may be too wide as well as too narrow, and the levels' depths err with it. The edges' error also passes into the formation energies of charged states, and of those with a shallow or localised carrier.", "The remaining notes are on the crystal's structure and ground state.", "In a wide-gap oxide of Ti, V, Nb, Ta, Mo or W, the gap in r²SCAN is typically 0 to 15% below the measured edge of absorption, by our tests."], "caution": "Some of these results are doubtful; see the notes after them.", "structure": {"cell": {"a": 5.549, "c": 10.662}, "sites": [["Cs", "1a", 0, 0, 0], ["Ta", "1b", 0, 0, 0.5], ["Ta", "2d", "1/3", "2/3", 0.3016], ["Se", "2d", "1/3", "2/3", 0.7501], ["O", "6i", 0.1658, 0.8342, 0.3918], ["O", "6i", 0.4925, 0.5075, 0.8233]], "relaxed_in": "r²SCAN", "starting_structure": "a measured one from the Crystallography Open Database"}, "values": {"host_band_gap_eV": 4.14, "stable_charges": [1, -1], "further_charges_may_be_stable": true, "transition_levels": [{"charges": "+1/-1", "above_valence_band_eV": 3.99, "below_conduction_band_eV": 0.15}], "formation_energy_with_fermi_level_at_valence_band_top_eV": {"+1": -2.2, "-1": 5.79}, "formation_energy_with_fermi_level_in_mid_gap_eV": -0.13, "growth_for_these_energies": {"favours_the_defect": "most", "chemical_potentials_from_elements_at_0_K_eV": {"H": -0.89}, "in_equilibrium_with": ["elemental Se", "solid Cs₃Ta₅O₁₄ from the Materials Project", "solid H₂O from the Materials Project", "solid CsTa₅O₁₃ (structure by analogy)"]}}, "ground_state": {"method": "r²SCAN", "program": "our DFT code", "energy_above_hull_meV_per_atom": 0, "magnetic_order": "none"}, "notes_on_the_results": {"notes": ["Aligned by the mean electrostatic potential, HSE06's valence-band top lies 0.71 eV below r²SCAN's, and its conduction-band bottom 0.29 eV above r²SCAN's, whose gap is 3.14 eV with the supercell's settings. These values leave out spin–orbit coupling, which narrows the ground state's gap by 0.08 eV. Unless it is said below, a deep level stays put while those edges move, so its depth changes by that edge's shift.", "The level (+1/−1) takes more than one electron at once, but there the charge 0 lies 0.06 eV higher with its electron self-trapped (and its self-interaction taken out), so near that a negative U isn't shown.", "At a charge of +1, it has 1 O at 0.99 Å. At a charge of −1, it has 1 Ta at 1.74 Å and 3 O at 2.04 Å.", "From H₂ gas at 1000 K and 1 bar, whatever else that would form, H⁺ costs −2.38 eV with the Fermi level at the valence-band top.", "These further numbers aren't settled. The distortion that traps the electron costs 0.95 eV, so that its light would peak at 3.10 eV.", "With the Fermi level at the valence-band top, the formation energy is 1.85 eV at a charge of 0. By these runs that charge is never stable.", "H₂ and O₂ are taken as no richer than at 1000 K and 1 bar, and all else is at 0 K. Steam and hydrogen's other gaseous compounds are counted only as solids at 0 K, so in a crystal that hydrogen reduces easily the true formation energy is higher. With the Fermi level less than 2.20 eV above the valence-band top its energy is below zero, so it would form until it had pushed the Fermi level back."]}, "run_times": {"this_property": ["Our DFT code, r²SCAN single point (18 atoms, 48 k-points): 10 s on 4 vCPUs (Intel Xeon).", "Our DFT code, HSE06 single point with band energies (18 atoms, 36 k-points, bands at 1 k-point): 47 s on 16 vCPUs (AMD EPYC).", "Our DFT code, r²SCAN single point with band energies (18 atoms, 81 k-points, bands at 4 k-points): 12 s on 4 vCPUs (Intel Xeon).", "Our DFT code, r²SCAN DFPT Γ-point phonons, permittivity and Born charges with their ground state (18 atoms, 48 k-points, further k-points of its own for the field's response): 40 s on 16 vCPUs (AMD EPYC).", "pydefect, finite-size charge corrections, 17 runs: 1 to 3 s each on 4 vCPUs, summing to 40 s.", "Its runs, timed or not, include those on the perfect crystal, and any on an element, but not those behind its hull of competing phases."]}}